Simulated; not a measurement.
{"material": "amorphous SiO₂/largely crystalline HfO₂ with an oxide layer of 75% Ca and 25% Zr", "family": "dipole layers between amorphous silica and largely crystalline hafnia", "design": {"dopant": "Ca", "codopant": "Zr", "share": 25}, "added_cations_1e14_per_cm2": {"Ca": 5.44, "Zr": 1.81}, "method": "Learned potentials made this structure. NEP89 quenched the two films, and PET-MAD relaxed them, and then, with every mass set to 25 u, melted the middle of the stack at 5000 K, held it at 3200 K for 4.5 ps, cooled it to 1400 K in 9 ps and then to 100 K, and relaxed it. r²SCAN at 500 eV (PAW, Γ point, dipole correction) then relaxed it for up to 12 steps, towards 0.12 eV/Å. Atoms tagged 0 stayed where the potentials put them, and those tagged 2 moved as one body. The undoped stacks' and crystalline oxides' values were calculated beforehand in the DFT code, with the same PAW files. A threshold shift is the vacuum step of a blank, which is the same stack with a layer of HfO₂, less this stack's.", "check_against_measurements": "This method missed its check: for six elements, differences between mean shifts were 0.32 V off, where 0.25 was allowed and predicting no change gives 0.44. That supports a large change's direction, and not its size. The other quantities are unchecked. No measured shift was compared for Ca. No measured shift was compared for Zr.", "limits": "There is no silicon channel, gate metal or fixed charge, and the layer was put at the interface by hand. The potentials have no explicit long-range electrostatics. PET-MAD's energies favour large dipoles more than r²SCAN's do, so it probably exaggerates differences between layers. The slab's free faces can set its gap. The melt's height is fixed by an assumed volume for each oxide, which the added thickness mostly repeats.", "note": "This is one small glass. Its step scatters from glass to glass by 0.6 to 1.2 V, depending on the layer, so only the mean of many is a prediction. A state's shares are as the DFT code divides it among the atoms, and another division would give other shares.", "zero_of_the_shifts": "The blank only adds HfO₂ to HfO₂, which should shift nothing, yet its vacuum step lies 0.26 ± 0.05 V from that of the stack with no layer, for an unknown cause. So the zero of these shifts is unsure by about that much, and those from the blank were mostly more negative than the measured ones.", "threshold_shift_of_all_cells_V": {"mean": -0.646, "standard_error": 0.07, "cells": 127, "mean_from_the_stack_with_no_layer": -0.382}, "r2SCAN": {"vacuum_step_hafnia_less_silica_eV": -0.784, "slab_gap_eV": 3.546, "highest_filled_state_shares": {"Si": 0.0, "O": 0.94, "Hf": 0.04, "Ca": 0.02, "Zr": 0.0}, "lowest_empty_state_shares": {"Si": 0.0, "O": 0.37, "Hf": 0.63, "Ca": 0.0, "Zr": 0.0}, "threshold_shift_V": -0.377, "largest_force_left_eV_per_angstrom": 0.138, "dopants": {"Ca": {"effective_coordination_number": 4.65, "oxygen_bond_angstrom": 2.336, "share_of_its_oxygens_on_Si": 0.41, "share_of_its_oxygens_on_Hf": 0.63}, "Zr": {"effective_coordination_number": 5.74, "oxygen_bond_angstrom": 2.087, "share_of_its_oxygens_on_Si": 0.18, "share_of_its_oxygens_on_Hf": 0.82}}, "Si_O_Si_bridges": 44, "oxygens_on_one_Si": 8, "O_O_bonds": 0}, "structure_from_the_learned_potentials": {"cell_angstrom": [10.5, 10.5, 29.0], "elements": "Si Si O O Si O Si O Si Si O O O O O O Si O O Si O O Si O O O O O Si O O O O Si O O Si Si O O Si O Si Si O O Si Si O O O O O O Si O O O O O O O Si O O Si O Si Si O O Si O O O O O O Hf O Hf O O O Hf O O O O O O O Hf O O Hf O O O Hf O Hf Hf Hf Hf O Hf O Hf Hf O Hf O O O O O Hf O O Hf Hf O O Hf Hf O O O O O O O O O Hf Hf O O O Hf O Hf Hf Ca O O Zr O O Ca Ca Zr Ca O O O O Ca O O Ca", "tags": "010100001110000111011110010011111110011000011100010101100011100111101110222111122111211111221222111121221221211221212112212121111211122211211112111111111111111111", "positions_angstrom": [[4.026, 0.804, 6.135], [8.611, 3.832, 13.594], [7.85, 9.579, 5.288], [7.632, 6.876, 10.006], [6.425, 9.243, 6.046], [7.815, 1.216, 8.502], [9.622, 6.257, 5.964], [5.628, 2.714, 8.782], [4.674, 7.794, 10.803], [1.502, 1.813, 11.073], [1.411, 5.609, 11.632], [0.784, 2.546, 5.444], [5.471, 4.987, 5.495], [0.204, 5.222, 5.263], [9.85, 6.064, 7.582], [5.301, 7.69, 9.284], [6.952, 2.13, 9.614], [3.855, 9.246, 10.963], [6.724, 6.075, 7.556], [6.376, 6.482, 9.084], [10.261, 4.454, 9.661], [3.373, 4.2, 10.056], [9.544, 3.442, 10.692], [9.876, 7.841, 5.617], [8.093, 5.905, 5.454], [5.653, 7.528, 11.985], [2.8, 4.302, 5.383], [1.184, 4.244, 7.456], [0.575, 7.023, 11.926], [6.37, 1.506, 11.038], [1.668, 6.123, 9.131], [2.191, 1.761, 9.558], [5.207, 1.508, 13.578], [4.699, 4.056, 9.084], [5.742, 5.123, 9.731], [3.598, 0.368, 7.668], [8.024, 10.09, 8.412], [2.526, 5.556, 10.4], [8.023, 8.559, 12.303], [4.524, 2.376, 5.978], [1.084, 0.961, 5.747], [5.212, 10.276, 5.662], [9.383, 9.387, 5.858], [8.394, 8.068, 10.809], [9.465, 4.099, 12.171], [2.069, 2.785, 12.144], [1.238, 4.073, 5.844], [2.177, 0.593, 8.457], [4.113, 4.438, 7.636], [7.631, 0.536, 13.156], [6.049, 7.687, 5.648], [3.541, 6.669, 10.832], [2.629, 0.649, 5.266], [8.307, 9.402, 9.859], [6.569, 1.69, 12.693], [6.734, 9.429, 7.648], [9.28, 9.691, 7.464], [1.032, 0.646, 7.334], [8.049, 3.22, 10.087], [10.397, 2.045, 10.766], [1.534, 8.263, 11.562], [10.432, 10.447, 5.165], [4.257, 4.004, 6.078], [8.114, 5.25, 14.167], [9.817, 7.293, 10.97], [2.228, 9.448, 10.783], [1.863, 9.689, 9.25], [0.467, 5.274, 8.476], [7.57, 9.442, 13.613], [1.868, 0.277, 11.66], [0.567, 4.474, 17.809], [6.55, 6.152, 5.961], [5.525, 9.804, 23.023], [7.99, 8.385, 21.68], [2.975, 9.928, 23.136], [0.532, 9.715, 18.828], [9.446, 2.838, 14.532], [0.236, 1.153, 21.05], [1.951, 3.046, 17.483], [10.498, 9.956, 23.179], [9.826, 1.381, 22.826], [1.09, 9.762, 15.692], [0.245, 8.307, 21.144], [3.27, 1.399, 17.512], [9.593, 4.719, 22.693], [7.18, 3.162, 12.995], [2.842, 8.15, 17.226], [8.376, 6.59, 20.033], [8.278, 5.065, 17.624], [8.486, 10.084, 19.632], [3.086, 6.585, 23.064], [8.014, 4.533, 21.509], [4.646, 1.197, 19.081], [0.59, 3.044, 22.973], [8.459, 6.411, 23.154], [6.746, 9.989, 21.453], [5.795, 1.067, 17.336], [3.353, 9.98, 19.157], [5.403, 5.052, 21.059], [1.639, 6.276, 17.614], [5.554, 1.329, 21.217], [4.314, 8.052, 18.979], [4.23, 8.268, 22.574], [1.919, 3.04, 21.447], [7.147, 9.959, 17.869], [2.742, 8.294, 21.16], [1.631, 9.991, 21.53], [5.241, 6.298, 18.662], [4.281, 1.081, 22.827], [9.766, 1.069, 18.924], [9.081, 2.881, 19.303], [9.652, 8.06, 22.731], [0.399, 6.471, 23.035], [6.006, 10.186, 19.52], [2.82, 4.833, 21.219], [0.233, 6.638, 19.103], [5.807, 1.772, 23.835], [4.187, 4.811, 19.357], [8.297, 8.324, 17.686], [8.677, 2.991, 23.535], [6.956, 6.36, 21.636], [9.426, 4.912, 19.138], [8.065, 0.901, 22.105], [5.257, 3.123, 19.035], [4.349, 4.968, 22.728], [1.37, 7.84, 15.004], [5.465, 6.524, 15.367], [2.273, 6.009, 15.564], [2.8, 6.559, 19.408], [3.506, 3.045, 22.897], [3.903, 10.379, 15.488], [5.382, 8.146, 20.868], [3.223, 4.746, 17.53], [5.578, 6.797, 23.01], [2.76, 1.176, 21.305], [1.713, 6.495, 21.466], [4.18, 5.002, 15.569], [0.202, 7.186, 16.513], [6.038, 4.324, 23.515], [0.299, 4.738, 21.061], [2.029, 10.134, 17.452], [5.502, 8.743, 17.394], [9.45, 8.184, 19.27], [6.867, 2.838, 22.595], [8.464, 6.687, 15.962], [8.494, 0.904, 17.332], [2.471, 3.038, 19.458], [4.734, 8.417, 15.491], [6.033, 9.186, 14.14], [5.52, 3.507, 15.982], [9.726, 0.699, 15.334], [6.032, 5.638, 13.073], [4.489, 1.781, 15.678], [3.9, 10.195, 13.149], [8.573, 9.23, 14.837], [2.801, 3.018, 15.567], [3.18, 8.242, 14.207], [4.023, 4.755, 13.687], [1.778, 4.268, 13.633], [0.314, 7.035, 13.505], [0.673, 1.439, 17.467], [7.149, 3.125, 17.515]]}, "structure_after_r2SCAN": {"cell_angstrom": [10.5, 10.5, 29.0], "elements": "Si Si O O Si O Si O Si Si O O O O O O Si O O Si O O Si O O O O O Si O O O O Si O O Si Si O O Si O Si Si O O Si Si O O O O O O Si O O O O O O O Si O O Si O Si Si O O Si O O O O O O Hf O Hf O O O Hf O O O O O O O Hf O O Hf O O O Hf O Hf Hf Hf Hf O Hf O Hf Hf O Hf O O O O O Hf O O Hf Hf O O Hf Hf O O O O O O O O O Hf Hf O O O Hf O Hf Hf Ca O O Zr O O Ca Ca Zr Ca O O O O Ca O O Ca", "tags": "010100001110000111011110010011111110011000011100010101100011100111101110222111122111211111221222111121221221211221212112212121111211122211211112111111111111111111", "positions_angstrom": [[4.026, 0.804, 6.135], [8.594, 3.868, 13.466], [7.85, 9.579, 5.288], [7.599, 6.898, 9.993], [6.425, 9.243, 6.046], [7.815, 1.216, 8.502], [9.622, 6.257, 5.964], [5.628, 2.714, 8.782], [4.664, 7.888, 10.689], [1.452, 1.733, 11.045], [1.432, 5.6, 11.608], [0.784, 2.546, 5.444], [5.471, 4.987, 5.495], [0.204, 5.222, 5.263], [9.85, 6.064, 7.582], [5.232, 7.685, 9.153], [6.975, 2.155, 9.549], [3.793, 9.293, 10.867], [6.724, 6.075, 7.556], [6.348, 6.505, 9.06], [10.301, 4.442, 9.661], [3.368, 4.223, 10.055], [9.568, 3.398, 10.632], [9.876, 7.841, 5.617], [8.093, 5.905, 5.454], [5.795, 7.713, 11.744], [2.8, 4.302, 5.383], [1.184, 4.244, 7.456], [0.538, 6.979, 11.922], [6.414, 1.455, 10.908], [1.672, 6.146, 9.11], [2.234, 1.733, 9.583], [5.314, 1.549, 13.341], [4.697, 4.058, 9.085], [5.74, 5.136, 9.735], [3.598, 0.368, 7.668], [8.024, 10.09, 8.412], [2.55, 5.608, 10.376], [8.192, 8.634, 12.365], [4.524, 2.376, 5.978], [1.084, 0.961, 5.747], [5.212, 10.276, 5.662], [9.383, 9.387, 5.858], [8.369, 8.076, 10.837], [9.6, 3.961, 12.144], [2.026, 2.593, 12.208], [1.238, 4.073, 5.844], [2.177, 0.593, 8.457], [4.113, 4.438, 7.636], [7.83, 0.684, 12.974], [6.049, 7.687, 5.648], [3.586, 6.704, 10.825], [2.629, 0.649, 5.266], [8.298, 9.4, 9.865], [6.676, 1.74, 12.501], [6.734, 9.429, 7.648], [9.28, 9.691, 7.464], [1.032, 0.646, 7.334], [8.068, 3.252, 10.023], [10.378, 1.979, 10.649], [1.479, 8.178, 11.422], [10.432, 10.447, 5.165], [4.257, 4.004, 6.078], [8.181, 5.356, 13.865], [9.738, 7.188, 11.01], [2.16, 9.388, 10.702], [1.813, 9.666, 9.176], [0.467, 5.274, 8.476], [7.609, 9.64, 13.526], [1.705, 0.176, 11.595], [1.121, 4.556, 17.433], [6.55, 6.152, 5.961], [6.234, 9.849, 22.534], [8.699, 8.43, 21.191], [3.684, 9.972, 22.647], [1.195, 9.756, 18.374], [9.192, 2.914, 14.602], [0.939, 1.186, 20.558], [2.473, 3.123, 17.13], [11.207, 10.0, 22.69], [10.535, 1.426, 22.337], [1.339, 9.818, 15.326], [0.951, 8.401, 20.671], [3.87, 1.556, 17.214], [10.302, 4.763, 22.204], [7.218, 3.245, 12.74], [3.282, 8.184, 16.655], [9.096, 6.634, 19.551], [8.885, 5.008, 17.254], [9.167, 9.991, 19.102], [3.795, 6.63, 22.575], [8.724, 4.578, 21.02], [5.34, 1.209, 18.657], [1.299, 3.089, 22.484], [9.168, 6.456, 22.665], [7.455, 10.034, 20.964], [6.367, 1.075, 16.809], [3.999, 9.996, 18.614], [6.122, 5.08, 20.565], [2.267, 6.324, 17.372], [6.263, 1.374, 20.728], [5.086, 8.132, 18.56], [4.938, 8.312, 22.085], [2.628, 3.085, 20.958], [7.779, 9.902, 17.228], [3.451, 8.339, 20.671], [2.34, 10.036, 21.041], [5.966, 6.352, 18.126], [4.99, 1.126, 22.338], [10.372, 1.031, 18.541], [9.727, 2.854, 18.946], [10.361, 8.105, 22.242], [1.108, 6.515, 22.546], [6.662, 10.149, 18.983], [3.529, 4.877, 20.73], [1.061, 6.578, 18.992], [6.516, 1.816, 23.346], [4.942, 4.865, 18.864], [8.731, 8.194, 17.292], [9.386, 3.035, 23.046], [7.664, 6.404, 21.147], [10.023, 4.879, 18.808], [8.774, 0.946, 21.616], [5.915, 3.142, 18.524], [5.058, 5.013, 22.239], [1.66, 7.886, 14.852], [5.708, 6.611, 14.877], [2.546, 6.002, 15.239], [3.603, 6.658, 18.946], [4.215, 3.09, 22.408], [4.003, 10.462, 15.288], [6.098, 8.158, 20.387], [3.796, 4.824, 17.124], [6.287, 6.842, 22.521], [3.468, 1.221, 20.816], [2.422, 6.54, 20.976], [4.572, 5.0, 15.147], [0.624, 7.4, 16.626], [6.747, 4.368, 23.026], [0.99, 4.674, 20.6], [2.648, 10.279, 16.953], [5.996, 8.799, 16.836], [10.257, 8.152, 18.57], [7.576, 2.883, 22.106], [8.727, 6.592, 15.709], [9.088, 0.956, 16.947], [3.105, 3.145, 19.018], [4.91, 8.435, 15.11], [6.032, 9.45, 13.788], [5.968, 3.58, 15.525], [10.075, 0.802, 14.964], [6.224, 5.709, 12.584], [4.987, 1.81, 15.422], [3.714, 10.458, 13.021], [8.41, 9.566, 14.933], [3.261, 3.082, 15.217], [3.302, 8.342, 13.82], [4.288, 4.798, 13.26], [2.11, 4.312, 13.478], [0.355, 7.084, 13.516], [1.263, 1.49, 17.046], [7.895, 3.078, 16.812]]}, "run_times": ["melt and quench of 2 cells with the learned potential PET-MAD, 64 runs (162 atoms): 1,955 to 5,903 s each on 4 vCPUs (AMD EPYC, Intel Xeon).", "r²SCAN relaxation, 127 runs (162 atoms): 81 to 926 s each on 16 vCPUs (AMD EPYC, Intel Xeon).", "HSE06 single point, 4 runs (162 atoms): 489 to 983 s each on 16 vCPUs (AMD EPYC, Intel Xeon)."]}